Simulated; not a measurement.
{"formula": "La3Pd3Zn8", "space_group": "Immm", "property": "orbital make-up of the electronic states", "method": {"name": "r²SCAN, with Löwdin's projections of the states", "program": "our DFT code", "known_error": "In our tests on 61 crystals, our DFT code and VASP agreed within 0.05 eV on a centre and 1 point on a share nine times in ten, but another choice of orbitals often changes a share by 10 to 60% of itself, and typically moves a centre by 0.1 eV, or by 0.3 for an early metal's d and 0.7 for a metal's p."}, "notes": ["Our DFT code projects the states on free atoms' orbitals, made orthogonal by Löwdin's method, and our own script averages over energy, so counts and shares are approximate.", "A shell's centre is the mean energy of the middle 80% of its filled states, over all its element's atoms, and its marks are the means around their 10% and 90% points. Its count includes its share of the bonds, so a formally empty shell has one too.", "In our tests against measurement (in arXiv:1505.05245 and arXiv:2007.11150), r²SCAN put the d states of Zn and Cd 1.6 to 3.2 eV too high.", "Energies are from the Fermi level, and states are counted down to −12 eV, or −17 for La 5d and Zn 3d. A shell may have gaps between its marks, so its centre is a mean and needn't be a level. Weight in a distant band can pull a mark far out, and the centre too.", "Densities of states are of both spins, and are converged to about 5%, except beside narrow peaks and in dips. Those at the Fermi level are averaged over about 0.1 eV, so beside a steep edge they take in its tail.", "The d shell of La is wide enough to take in part of the neighbours' states, so its weight in the filled states and at the Fermi level can be too high.", "The f shell of La is empty in the free atom, so its count is mixed in from other states, and its weight in the filled states and at the Fermi level depends much on the projection."], "caution": "Some of these results are doubtful; see the notes after them.", "structure": {"cell": {"a": 4.35, "b": 9.436, "c": 13.033}, "sites": [["La", "2a", 0, 0, 0], ["La", "4i", 0, 0, 0.3237], ["Pd", "2d", 0.5, 0, 0.5], ["Pd", "4h", 0, 0.2323, 0.5], ["Zn", "8l", 0, 0.2765, 0.1228], ["Zn", "8l", 0, 0.3572, 0.3214]], "relaxed_in": "r²SCAN", "starting_structure": "a calculated one from the Alexandria database"}, "values": {"filled_shells": {"La 5d": {"electrons_per_atom": 2.7, "centre_eV": -2.32, "lower_mark_eV": -6.0, "upper_mark_eV": -0.2}, "La 4f": {"electrons_per_atom": 0.2, "centre_eV": -1.64, "lower_mark_eV": -5.0, "upper_mark_eV": -0.2}, "Pd 4d": {"electrons_per_atom": 9.4, "centre_eV": -3.17, "lower_mark_eV": -4.5, "upper_mark_eV": -2.1}, "Zn 3d": {"electrons_per_atom": 10.0, "centre_eV": -7.41, "lower_mark_eV": -7.7, "upper_mark_eV": -7.0}}, "states_at_the_fermi_level_per_eV_per_atom": 0.56, "mean_states_per_eV_per_atom_in_ranges_from_the_fermi_level": {"−1.5 to 0 eV": 0.45, "−0.3 to 0 eV": 0.55, "0 to 0.3 eV": 0.46, "0 to 1.5 eV": 0.51}, "shares_at_the_fermi_level_percent": {"La 5d": 44, "Pd 4d": 5, "La 4f": 5, "Zn 3d": 1, "the rest": 44}, "states_at_the_fermi_level_per_eV_per_atom_of_its_element": {"La 5d": 1.17, "La 4f": 0.12, "Pd 4d": 0.14, "Zn 3d": 0.009}}, "ground_state": {"method": "r²SCAN", "program": "our DFT code", "energy_above_hull_meV_per_atom": 34, "magnetic_order": "none"}, "notes_on_the_results": {"notes": ["Within 1.5 eV of the Fermi level the density of states, per eV and atom and averaged over about 0.1 eV, is highest (0.63) at +0.70 eV. Within 1.5 eV of the Fermi level it is lowest (0.30) at +1.35 eV.", "The rest of the states lies in shells that aren't named, such as most elements' outer s, or in no orbital, as between the atoms. At the Fermi level it is so large that the named shells are a poor description. Most metals' empty p shells aren't projected on, so their neighbours' counts and shares take in part of that weight."]}, "run_times": {"this_property": ["Our DFT code, r²SCAN single point with density of states (14 atoms, 9×9×9 k-mesh, 17×17×17 k-mesh for the density of states): 2.6 min on 16 vCPUs (AMD EPYC)."]}}